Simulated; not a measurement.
{"formula": "AlP", "space_group": "F-43m", "property": "a dopant's or impurity's charge states, levels and formation energy", "of": {"defect": "As on P's site"}, "series": ["Guests on P's site in AlP (F-43m)", "As on P's site in different crystals"], "results": {"r²SCAN": {"method": {"name": "r²SCAN supercell at one k-point, searched from several starting structures in PBEsol, corrected for its size, and set against HSE06's band edges, with the energies of the states that are stable or nearly so from a larger supercell of 128 atoms", "program": "VASP 6.6.1 for the supercells and the alignment of the band edges, and our DFT code for the host's permittivities, gap in HSE06 and competing phases, with our own scripts for the search, the relaxations and the size correction", "known_error": "As it's run here, against 16 measured levels of s and p elements on a site (12 in Si or Ge), this method was 0.09 eV off on average, or 7% of the gap (34% at worst), where guessing mid-gap is 31% off. That passed our mark. It gave no value for 2 more. The tests of the method as it's run here weren't blind: the calculation, and our rules for which values count, were refined after results on those cases had been seen, though nothing was fitted to them. Formation energies were checked only for 8 interstitial 3d metals in Si, and were 0.43 eV (16%) from measured ones on average, and mostly too low.", "formation_energies": "They are VASP's, all raised by 0.01 eV, which is our DFT code's difference from it on single points at a charge of 0, each with its own elements. That is because VASP's PAW files here are lighter."}, "values": {"host_band_gap_in_HSE06_eV": 2.28, "stable_charges": [0], "transition_levels": [], "formation_energy_with_fermi_level_at_valence_band_top_eV": {"0": 0.05}, "formation_energy_with_fermi_level_in_mid_gap_eV": 0.05, "growth_for_these_energies": {"favours_the_defect": "most", "chemical_potentials_from_elements_at_0_K_eV": {"As": 0.0, "P": -0.24}, "in_equilibrium_with": ["solid AlAs from the Materials Project"]}}, "bader_charges": {"method": "Bader's partition of r²SCAN's density in our DFT code, on VASP's structures and spins, in units of e. They are usually much smaller than formal charges.", "by_the_cell's_charge": {"0": {"guest": -2.12, "atom_that_it_replaces": -2.21, "nearest_neighbours": [{"element": "Al", "count": 4, "mean_charge": 2.2, "in_the_perfect_crystal": 2.21}]}}}, "second_code": {"method": "Our DFT code repeated the stable states in r²SCAN as single points on VASP's structures and spins, with its own PAW files and its own energies of the elements. It then searched each for a lower electronic state, with the spin free and the atoms held. The structures, the band edges, any change in a larger supercell and any hydrogen-like estimate are taken from the first calculation, so those aren't checked.", "formation_energy_from_the_elements_in_mid_gap": {"VASP_eV": 0.28, "dft_eV": 0.29, "difference_as_percent": 2.1}, "search_by_charge": {"0": "It found no state more than 0.05 eV lower."}}}, "HSE06": {"method": {"name": "HSE06 supercell at one k-point, with the atoms relaxed from where r²SCAN left them after a search in PBEsol, and corrected for its size, with r²SCAN's changes of energy in a larger supercell of 128 atoms", "program": "Our DFT code, after the semilocal runs in VASP 6.6.1, with our own scripts for the search, the relaxations and the size correction", "known_error": "As it's run here, against 18 measured levels of s and p elements on a site (13 in Si or Ge), this method was 0.08 eV off on average, or 9% of the gap (36% at worst), and mostly too high, where guessing mid-gap is 32% off. That passed our mark. The tests of the method as it's run here weren't blind: the calculation, and our rules for which values count, were refined after results on those cases had been seen, though nothing was fitted to them."}, "values": {"host_band_gap_eV": 2.28, "stable_charges": [0], "transition_levels": []}}, "DD-RSH-CAM": {"method": {"name": "DD-RSH-CAM supercell at one k-point, with the atoms relaxed from where r²SCAN left them after a search in PBEsol, and corrected for its size, with r²SCAN's changes of energy in a larger supercell of 128 atoms", "program": "Our DFT code, after the semilocal runs in VASP 6.6.1, with our own scripts for the search, the relaxations and the size correction", "known_error": "As it's run here, against 16 measured levels of s and p elements on a site (13 in Si or Ge), this method was 0.10 eV off on average, or 10% of the gap (42% at worst), and mostly too high, where guessing mid-gap is 31% off. That passed our mark. It gave no value for 2 more. The tests of the method as it's run here weren't blind: the calculation, and our rules for which values count, were refined after results on those cases had been seen, though nothing was fitted to them."}, "values": {"host_band_gap_eV": 2.49, "stable_charges": [0], "transition_levels": []}}}, "agreement": "The functionals r²SCAN, HSE06 and DD-RSH-CAM agree that this defect stays neutral, with no donor or acceptor level. These results aren't independent: the hybrids start from r²SCAN's structures and spins, or from each other's, and try no other charge, and r²SCAN takes HSE06's band edges.", "formation_energy_from_the_elements_in_mid_gap": {"about": "The guest comes from its element at 0 K, and any atom that it replaces returns to its own, so no compound limits their chemical potentials. The Fermi level is in the middle of HSE06's gap, and each method has its own lowest charge there. The elements have r²SCAN's structures and magnetic orders in each method, but for weak moments and moves worth under 0.05 eV, and any change that r²SCAN found in a larger supercell is added in each. Unless it's noted otherwise, the r²SCAN and rev-vdW-DF2 values are VASP's, shifted by our DFT code's difference from it on single points in r²SCAN. The HSE06 value comes from the same code and supercells as its levels, with no dispersion forces. The rev-vdW-DF2 value comes from single points in VASP on r²SCAN's structures and spins, at each charge within 0.5 eV of the lowest in r²SCAN. HSE06's and rev-vdW-DF2's formation energies haven't been checked against measurements.", "r²SCAN": {"program": "VASP, shifted towards our DFT code", "charge": 0, "energy_eV": 0.29}, "HSE06": {"program": "our DFT code", "charge": 0, "energy_eV": 0.29, "by_charge_with_fermi_level_at_valence_band_top_eV": {"0": 0.29}}, "rev-vdW-DF2": {"program": "VASP, shifted towards our DFT code", "charge": 0, "energy_eV": 0.34}, "agreement": {"on_the_sign": "they agree", "spread_eV": 0.05, "spread_as_percent_of_the_mean_size": 16}}, "explaining_quantities": {"about": "These are for the first supercell, and the charges that came out stable, except those whose energy is only an estimate. Each functional relaxes from the last one's structure, and stops once it's predicted to gain under 8 meV more (16 in r²SCAN, after its first step), so distances may be a few hundredths of an Å off its own minimum, or still the last one's. One k-point can split bonds that should be equal, by as much as 6% for a soft centre in a narrow gap, and so a splitting of that size doesn't show a real distortion. A guest's move off its site may be false too. Orbitals are Kohn–Sham ones at the supercell's one k-point, which misses the band edges, and count from that functional's own valence-band top with no correction for the cell's charge, so they aren't transition levels. The nearest atoms needn't all be bonded.", "host_band_edges_on_r²SCAN's_structure_with_the_mean_potentials_aligned": {"r²SCAN": {"valence_band_top_eV": 0.0, "conduction_band_bottom_eV": 1.93}, "HSE06": {"valence_band_top_eV": -0.3, "conduction_band_bottom_eV": 1.98}}, "host_static_permittivity_in_r²SCAN_principal_values": [9.5, 9.5, 9.5], "r²SCAN": {"moments_and_shares": "within VASP's atomic spheres", "nearest_atoms_of_the_replaced_atom_Å": {"Al": [2.37, 2.37, 2.37, 2.37]}, "by_charge": {"0": {"no_atom_moved_in_this_functional": true, "nearest_atoms_Å": {"Al": [2.43, 2.43, 2.43, 2.43]}, "guest_off_its_site_Å": 0.0, "largest_move_of_a_host_atom_Å": 0.06, "the_cell's_moment_μB": 0, "highest_filled_orbital": {"eV": -0.05, "percent_on_the_guest": 7}, "lowest_empty_orbital": {"eV": 2.5, "percent_on_the_guest": 3}}}}, "HSE06": {"moments_and_shares": "Hirshfeld's and Voronoi's, in our DFT code", "nearest_atoms_of_the_replaced_atom_Å": {"Al": [2.37, 2.37, 2.37, 2.37]}, "by_charge": {"0": {"no_atom_moved_in_this_functional": true, "nearest_atoms_Å": {"Al": [2.43, 2.43, 2.43, 2.43]}, "guest_off_its_site_Å": 0.0, "largest_move_of_a_host_atom_Å": 0.06, "the_cell's_moment_μB": 0, "highest_filled_orbital": {"eV": -0.09, "percent_on_the_guest": 5}, "lowest_empty_orbital": {"eV": 2.88, "percent_on_the_guest": 1}}}}, "DD-RSH-CAM": {"moments_and_shares": "Hirshfeld's and Voronoi's, in our DFT code", "nearest_atoms_of_the_replaced_atom_Å": {"Al": [2.37, 2.37, 2.37, 2.37]}, "by_charge": {"0": {"no_atom_moved_in_this_functional": true, "nearest_atoms_Å": {"Al": [2.43, 2.43, 2.43, 2.43]}, "guest_off_its_site_Å": 0.0, "largest_move_of_a_host_atom_Å": 0.06, "the_cell's_moment_μB": 0, "highest_filled_orbital": {"eV": -0.1, "percent_on_the_guest": 5}, "lowest_empty_orbital": {"eV": 3.09, "percent_on_the_guest": 1}}}}}, "structure": {"host": {"relaxed_in": "r²SCAN", "relaxed_by": "our DFT code", "cell": {"a": 5.478}, "sites": [["Al", "4a", 0, 0, 0], ["P", "4c", 0.25, 0.25, 0.25]], "starting_structure": "a measured one from the Crystallography Open Database"}, "defect_in_r²SCAN": {"supercell_vectors_Å": [[-8.218, 0.0, 8.218], [0.0, 8.218, 8.218], [-8.218, 8.218, 0.0]], "the_16_nearest_atoms_from_the_guest_by_charge_Å": {"0": [["Al", 1.4, 1.4, -1.4], ["Al", -1.4, 1.4, 1.4], ["Al", -1.4, -1.4, -1.4], ["Al", 1.4, -1.41, 1.4], ["P", 0.0, -2.75, -2.75], ["P", 0.0, -2.75, 2.75], ["P", 2.75, -2.75, 0.0], ["P", 2.75, 0.0, 2.75], ["P", 2.75, 0.0, -2.75], ["P", -2.75, 0.0, 2.75], ["P", -2.75, 0.0, -2.75], ["P", -2.75, -2.75, 0.0], ["P", 2.75, 2.75, 0.0], ["P", 0.0, 2.75, 2.75], ["P", -0.01, 2.75, -2.75], ["P", -2.75, 2.75, 0.0]]}}}, "notes": {"on all the methods": ["Charges from +2 to −2 were calculated, in a supercell of 54 atoms whose images lie 11.6 Å apart. There, at one mean-value k-point, away from Γ, VASP relaxed 20 defect structures with PBEsol, and then, with r²SCAN, the best at each charge that the defect held. A relaxation stops, often at its first step in the second functional, once it is predicted to gain under 4 meV more in the first or 8 meV in the second (16 after its first step), and that gain is counted. One that runs out of steps may have up to 50 meV left. The size correction (after Kumagai and Oba) uses a static permittivity of 9.5. Of the structures in PBEsol, 4 began from random distortions, at a charge of 0. Where PBEsol left other forms near the best there, the lowest few were relaxed in r²SCAN too. Last, one in PBEsol began from the best structure of a nearby charge. That stage found no clearly lower state that is counted.", "At a charge of 0, it has 4 Al at 2.43 Å, where P had 4 Al at 2.37 Å.", "An electron that might trap itself beside it wasn't sought.", "Only the nearest neighbours are listed, so longer bonds may be left out.", "Every value leaves out spin–orbit coupling, which in r²SCAN narrows the host's gap by 0.02 eV (1%).", "The host was relaxed with its symmetry kept. On a coarser k-mesh that both codes took, VASP's gap with the supercell's PAW files differs from our DFT code's in HSE06 by +0.004 eV (+0.2%), and in DD-RSH-CAM by +0.014 eV (+0.6%).", "DD-RSH-CAM's share of exact exchange comes from the electronic permittivity in r²SCAN, and wasn't made self-consistent. Fitted to the screening in the random-phase approximation on r²SCAN's bands, its inverse range is 1.23 Å⁻¹.", "The search can still miss a lower structure. In 91 settled defects of a random sample, twelve further random starting structures at each charge that they held lowered the least energy at some Fermi level by over 0.1 eV in 11, in r²SCAN's first supercell. The median of those falls was 0.4 eV (17% of the gap), and the largest 1.9 eV. Counting unstable charges too, 27 of 424 states fell by over 0.1 eV. This record's values include no such further random structures.", "To scale any error here, 0.1 eV is 4.4% of this crystal's gap in HSE06. The tests and other runs of ours that the methods' notes cite mostly used earlier builds of the programs."], "on r²SCAN": ["Aligned by the mean electrostatic potential, HSE06's valence-band top lies 0.30 eV below r²SCAN's, and its conduction-band bottom 0.05 eV above r²SCAN's, whose gap is 1.93 eV with the supercell's settings. Unless it is said below, a deep level stays put while those edges move, so its depth changes by that edge's shift.", "With r²SCAN, VASP also relaxed the states that are stable or nearly so in a larger supercell, of 128 atoms whose images lie 15.5 Å apart, and corrected them likewise. That changed their energies by −0.01 eV at 0. The results include those changes, while the structures are the first cell's. Any other charge takes the change of the nearest one that was repeated. Counting from the valence-band top, the first cell alone gave no level in the gap.", "The defect is neutral at every Fermi level, with no level in the gap.", "With the Fermi level at the valence-band top, the formation energy is 1.22 eV at a charge of +2. By these runs that charge is never stable, and in a larger cell the defect may not keep it.", "The chemical potentials rest on energies at 0 K in r²SCAN, by our DFT code, of the elements, the host and any competing phases, each relaxed within its symmetry and searched for lower magnetic states in small cells. Those phases were picked from lists of known and predicted crystals by earlier calculations and learned potentials' estimates, so one may have been missed. Unmeasured cells that seem to be only the host with a little of the guest weren't counted.", "The formation energy depends only on the difference between the two chemical potentials, and other pairs may give the same."], "on HSE06": ["Our DFT code then relaxed the perfect cell and two of the defect's structures in HSE06, on the same lattice. The perfect cell's atoms hardly moved. The valence-band top is the perfect cell's highest level, moved by HSE06's step from its k-point to the true top, and the gap of 2.3 eV is HSE06's by our DFT code.", "At each structure's end our DFT code searched for a lower electronic state, with the net spin free. The atoms were held in that search, so it can miss a state that is lower only once they have moved. For the states that count it found none more than 0.03 eV lower.", "With r²SCAN, VASP also relaxed the states that are stable or nearly so in a larger supercell, of 128 atoms whose images lie 15.5 Å apart, and corrected them likewise. That changed their energies by −0.01 eV at 0. HSE06 wasn't run in that cell, and its energies at those charges are given the same changes. Any other charge takes the change of the nearest one that was repeated.", "The defect is neutral at every Fermi level, with no level found in the gap. No positive state was found to be stable in the gap. No negative state was found to be stable in the gap.", "Counting from the valence-band top, the study from r²SCAN's energies, in the same gap, has no level in the gap.", "The defect's own relaxation in HSE06 gained 0.04 eV at +2 and 0.00 eV at 0."], "on DD-RSH-CAM": ["Our DFT code then relaxed the perfect cell and two of the defect's structures in DD-RSH-CAM, on the same lattice. The perfect cell's atoms hardly moved. The valence-band top is the perfect cell's highest level, moved by DD-RSH-CAM's step from its k-point to the true top, and the gap of 2.5 eV is DD-RSH-CAM's by our DFT code. DD-RSH-CAM's share of exact exchange falls from 100% at short range to 14% at long range, which is the inverse of the crystal's electronic permittivity, and is half way between at 0.4 Å.", "At each structure's end our DFT code searched for a lower electronic state, with the net spin free. The atoms were held in that search, so it can miss a state that is lower only once they have moved. For the states that count it found none more than 0.03 eV lower.", "With r²SCAN, VASP also relaxed the states that are stable or nearly so in a larger supercell, of 128 atoms whose images lie 15.5 Å apart, and corrected them likewise. That changed their energies by −0.01 eV at 0. DD-RSH-CAM wasn't run in that cell, and its energies at those charges are given the same changes. Any other charge takes the change of the nearest one that was repeated.", "The defect is neutral at every Fermi level, with no level found in the gap. No positive state was found to be stable in the gap (though the crossing (+2/0) lies only 0.47 eV inside the valence band). No negative state was found to be stable in the gap.", "Counting from the valence-band top, the study from r²SCAN's energies, in HSE06's gap of 2.3 eV, has no level in the gap.", "The defect's own relaxation in DD-RSH-CAM gained 0.04 eV at +2 and 0.00 eV at 0."]}, "run_times": ["HSE06 single point, with a search for lower states, in our DFT code (54 atoms): 66 s on 8 vCPUs (AMD EPYC).", "HSE06 relaxation, with a search for lower states, in our DFT code, 3 runs (54 atoms): 26 to 117 s each on 8 vCPUs (AMD EPYC).", "HSE06 band edges of the host in our DFT code (2 atoms): 4 s on 16 vCPUs (AMD EPYC).", "DD-RSH-CAM single point, with a search for lower states, in our DFT code (54 atoms): 87 s on 8 vCPUs (AMD EPYC).", "DD-RSH-CAM relaxation, with a search for lower states, in our DFT code, 3 runs (54 atoms): 34 to 129 s each on 8 vCPUs (AMD EPYC).", "DD-RSH-CAM band edges of the host in our DFT code (2 atoms): 5 s on 16 vCPUs (AMD EPYC).", "HSE06 single point of a reference in our DFT code, 2 runs (2 to 4 atoms): 9 to 28 s each on 8 vCPUs (AMD EPYC).", "r²SCAN single point, with a search for lower states, in our DFT code, 2 runs (54 atoms): 26 to 38 s each on 8 vCPUs (AMD EPYC, Intel Xeon).", "r²SCAN single point of a reference in our DFT code, 2 runs (2 to 4 atoms): 3 to 5 s each on 8 vCPUs (AMD EPYC)."]}